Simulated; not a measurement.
{"formula": "Ba3Lu4O9", "space_group": "R3", "property": "Pockels effect", "method": {"name": "r²SCAN perturbation theory for χ⁽²⁾, the Raman tensors, the Born charges and the vibrations at Γ, in a clamped cell at 0 K and at low optical frequency", "program": "The DFT code, with our own scripts for combining those by Veithen, Gonze and Ghosez's formula", "known_error": "In our tests on ten bulk crystals with gaps over 1.5 eV in r²SCAN, a main entry was typically 16% from the measured one and 0.6 to 1.3 times it, but three or four times off against films of AlN and GaN, and other entries were rougher."}, "notes": ["r is in Voigt's notation, with x along a and z along c. Symmetry gives the entries that aren't listed, and all change sign in the inverted crystal.", "Each largest value is over all polarisations of the light and directions of the field. The field's sense, which isn't given, is the one that makes r positive, and its parts' signs follow that.", "A field E changes the refractive index n by −n³rE/2.", "The remaining notes are on the crystal's structure and ground state.", "The gap in r²SCAN is typically 20 to 30% too narrow, by our tests."], "caution": "Some of these results are doubtful; see the notes after them.", "values": {"largest_r_pm_per_V": 2.79, "largest_n3r_pm_per_V": 22.0, "largest_n3r_over_the_permittivity_along_the_field_pm_per_V": 1.1, "of_the_largest_r": {"light_polarised": "at θ = 86° from z and φ = 8° from x", "field": "at θ = 75° from z and φ = −17° from x", "electrons_part_pm_per_V": 0.48, "ions_part_pm_per_V": 2.31, "clamped_permittivity_along_the_field": 21.3, "vibrations_that_give_most": [{"frequency_cm-1": 75, "part_pm_per_V": 0.68, "kinetic_energy": "55% on Ba, 34% on Lu and 11% on O"}, {"frequency_cm-1": 123, "part_pm_per_V": 0.48, "kinetic_energy": "50% on Ba, 37% on Lu and 12% on O"}, {"frequency_cm-1": 237, "part_pm_per_V": 0.44, "kinetic_energy": "89% on O and 10% on Lu"}]}, "of_the_largest_n3r_over_the_permittivity": {"light_polarised": "at θ = 87° from z and φ = 10° from x", "field": "at θ = 86° from z and φ = −21° from x", "refractive_index": 1.991, "r_pm_per_V": 2.74, "electrons_part_pm_per_V": 0.49, "ions_part_pm_per_V": 2.24, "clamped_permittivity_along_the_field": 19.6, "vibrations_that_give_most": [{"frequency_cm-1": 75, "part_pm_per_V": 0.7, "kinetic_energy": "55% on Ba, 34% on Lu and 11% on O"}, {"frequency_cm-1": 123, "part_pm_per_V": 0.49, "kinetic_energy": "50% on Ba, 37% on Lu and 12% on O"}]}, "r_pm_per_V": {"r11": 2.68, "r33": 2.44, "r13": 0.74, "r51": 0.13, "r41": 0.06, "r22": 0.02}, "electrons_parts_pm_per_V": {"r11": 0.49, "r33": 0.0, "r13": 0.02, "r51": 0.01, "r41": 0.0, "r22": 0.0}, "ions_parts_pm_per_V": {"r11": 2.18, "r33": 2.44, "r13": 0.72, "r51": 0.12, "r41": 0.06, "r22": 0.02}, "refractive_indices_for_light_polarised": {"across c": 1.991, "along c": 2.027}}, "structure": {"cell": {"a": 5.999, "c": 24.866}, "sites": [["Ba", "3a", 0, 0, 0], ["Ba", "3a", 0, 0, 0.1617], ["Ba", "3a", 0, 0, 0.5829], ["Lu", "3a", 0, 0, 0.2987], ["Lu", "3a", 0, 0, 0.4234], ["Lu", "3a", 0, 0, 0.7373], ["Lu", "3a", 0, 0, 0.8623], ["O", "9b", 0.0009, 0.5413, 0.5808], ["O", "9b", 0.0137, 0.4429, 0.0247], ["O", "9b", 0.1133, 0.7645, 0.4684]], "relaxed_in": "r²SCAN", "starting_structure": "a calculated one from the Materials Project"}, "ground_state": {"method": "r²SCAN", "program": "dft", "energy_above_hull_meV_per_atom": 0, "magnetic_order": "none"}, "notes_on_the_results": {"notes": ["The electrons' response keeps r²SCAN's own gap, which is about 3.9 eV on its k-mesh, though a mesh can miss the band edges. The cell is clamped, as above its acoustic resonances, so the part that a piezoelectric strain adds is left out.", "The product n³r is largest for about the same light and field as r.", "The k-points, the basis and the real-space grids leave an error of up to about 13% of the largest entry of χ⁽²⁾ or of the Raman tensors. That is the program's own bound, whose part from the k-points was 2 to 25 times the true error in our tests."]}, "run_times": {"this_property": ["r²SCAN DFPT Raman tensors and χ⁽²⁾ with their ground state, 2 runs (16 atoms, 3×3×3 k-mesh, 6×6×6 k-mesh for the field's response in a reduced basis): 34 to 42 min each on 16 vCPUs (AMD EPYC).", "r²SCAN DFPT Γ-point phonons, permittivity and Born charges with their ground state (16 atoms, 49 k-points, 64-point k-mesh for the field's response in a reduced basis): 18 min on 16 vCPUs (Intel Xeon).", "Together these used 25 vCPU-hours."]}}